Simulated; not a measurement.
{"formula": "UAuSi", "space_group": "P-6m2", "property": "magnetic ground state among collinear orders", "method": {"name": "r²SCAN", "program": "dft", "known_error": "On compounds of Ce, Yb and the actinides in our tests, it told rightly whether a magnet has a net moment or is an antiferromagnet in 29 of 41, and gave moments to 30 of 43 that have no magnetic order."}, "notes": ["The moments are spins alone, and a site's is that within a sphere whose radius is about 0.4 of its atom's shortest bond.", "The values with spin–orbit coupling rest on a further run, with no atom moved and the spins started along c. All the others leave it out.", "A partly filled 5f shell has several states in r²SCAN, and a calculation can end in one that is up to 0.1 eV per atom above the lowest, with another gap and another ranking of the magnetic orders. In our tests, r²SCAN's volumes for metals with moments on uranium ran from 4% too small to 7% too large.", "The moments on uranium are the spins alone, without the orbital moment, which opposes the spin and is usually as large or larger. The real moments on uranium, and their order, may be quite different, and in many such metals they vanish.", "The fillings of the 5f orbitals in these states weren't compared, so some of the difference between them may not be a coupling of the spins.", "DFT can miss strong correlation in the 5f bands of uranium, so the real states at the Fermi level may be quite different.", "r²SCAN can give a metal moments that are too large, or that the real one lacks, and can choose the wrong order."], "caution": "Some of these results are doubtful; see the notes after them.", "structure": {"cell": {"a": 4.31, "c": 3.97}, "sites": [["U", "1a", 0, 0, 0], ["Au", "1d", "1/3", "2/3", 0.5], ["Si", "1f", "2/3", "1/3", 0.5]], "relaxed_in": "r²SCAN", "starting_structure": "a measured one from the Crystallography Open Database"}, "values": {"magnetic_order": "antiferromagnetic", "kind_of_order_is_decided_in_this_method": true, "net_moment_μB_per_formula_unit": 0.0, "site_moments_μB": {"U": [2.53, -2.53]}, "with_spin_orbit": {"sizes_of_spin_moments_μB": {"U": 2.35}}, "without_it_on_the_same_k_points": {"sizes_of_spin_moments_μB": {"U": 2.53}}, "list_of_orders_from_another_structure_or_filling": [{"order": "the ground state's order (spins opposed in none of the U–U pairs at 4.04 Å, 2/3 at 4.27 Å and 1/3 at 7.39 Å)", "energy_meV_per_magnetic_atom": -138}, {"order": "spins opposed in none of the U–U pairs at 4.04 Å, 2/3 at 4.27 Å and 2/3 at 7.39 Å", "energy_meV_per_magnetic_atom": -131}, {"order": "spins opposed in all of the U–U pairs at 4.04 Å, 2/3 at 4.27 Å and 2/3 at 7.39 Å", "energy_meV_per_magnetic_atom": -108}, {"order": "parallel spins", "energy_meV_per_magnetic_atom": 0}]}, "ground_state": {"method": "r²SCAN", "program": "dft", "energy_above_hull_meV_per_atom": 0}, "notes_on_the_results": {"notes": ["By their coarse meshes of k-points, the list's energies can be several meV off.", "Its volume ends 5% larger than in the measured structure from which it began, which is beyond the usual error.", "Spins are parallel out to 3.97 Å, and opposed in 2/3 of the U–U pairs at 4.31 Å and in 2/3 at 5.86 Å. The spins form (110) layers 2.2 Å apart, two up and two down.", "This is the lowest state found from six collinear starts. The list's distances and energies, per U, are from rougher runs with fewer k-points, on the structure to which parallel spins first relaxed. With the two compared states relaxed and with the full k-points, this state lies 34 meV per U below parallel spins. The list leaves out further states, from +57 up.", "Parallel spins gain 121 meV per U by a distortion that changes the crystal's symmetry, to which an opposed order led, and the comparison allows for that. Much of that gain may come from another filling of the f orbitals, and not from the atoms' moves.", "In its magnetic order, a distortion strains the crystal by up to 0.7% and shifts atoms by up to 0.03 Å, which is averaged out in the structure that is given.", "The list is from before parallel spins gained 121 meV per U, so its differences hold much of that gain, and aren't couplings of the spins."]}}